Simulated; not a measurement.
{"formula": "Dy2Co3Ga9", "space_group": "Cmcm", "property": "electric field gradients and quadrupole couplings", "method": {"name": "r²SCAN", "program": "our DFT code", "known_error": "In our tests on 74 crystals, 83 quadrupole couplings of various elements lay typically 10% from the measured ones, and within 25% four times in five, though small ones can be far off."}, "notes": ["The gradients are for atoms at rest. Vzz is the tensor's principal value of largest size. A coupling is the size of eQVzz/h, for the isotope's tabulated quadrupole moment Q (Stone, IAEA, INDC(NDS)-0833, 2021). A site's number counts its element's sites in the structure's order.", "In our tests on five metals of lanthanides with 4f in the core, each relaxed in both codes, our DFT code's and VASP's gradients at atoms other than the lanthanide and Pt differed by up to a quarter, and small ones and their asymmetries by more.", "Any hyperfine field from the 4f moments of Dy is left out.", "The remaining notes are on the crystal's structure and ground state.", "Dy is calculated as trivalent, with its 4f electrons held in the core, so their moment and levels are left out. Its PAW file is pslibrary's, regenerated with an added f projector that was set by agreement with VASP."], "caution": "Some of these results are doubtful; see the notes after them.", "values": {"sites": {"Dy": {"Vzz_1e21_V_per_m2": null}, "Co1": {"Vzz_1e21_V_per_m2": 2.34, "asymmetry": 0.15, "isotope": "59Co", "quadrupole_coupling_size_MHz": 23.7, "highest_NQR_line_MHz": 5.07}, "Co2": {"Vzz_1e21_V_per_m2": 2.39, "asymmetry": 0.1, "isotope": "59Co", "quadrupole_coupling_size_MHz": 24.3, "highest_NQR_line_MHz": 5.2}, "Ga1": {"Vzz_1e21_V_per_m2": 4.58, "asymmetry": 0.77, "Vzz_axis": "along a", "isotope": "69Ga", "quadrupole_coupling_size_MHz": 18.9, "highest_NQR_line_MHz": 10.4}, "Ga2": {"Vzz_1e21_V_per_m2": 10.2, "asymmetry": 0.02, "Vzz_axis": "at 67° to its shortest bond (to Co)", "isotope": "69Ga", "quadrupole_coupling_size_MHz": 42.2, "highest_NQR_line_MHz": 21.1}, "Ga3": {"Vzz_1e21_V_per_m2": 4.3, "asymmetry": 0.57, "Vzz_axis": "at 89° to its shortest bond (to Co)", "isotope": "69Ga", "quadrupole_coupling_size_MHz": 17.8, "highest_NQR_line_MHz": 9.36}, "Ga4": {"Vzz_1e21_V_per_m2": 6.23, "asymmetry": 0.07, "Vzz_axis": "at 60° to its shortest bond (to Co)", "isotope": "69Ga", "quadrupole_coupling_size_MHz": 25.8, "highest_NQR_line_MHz": 12.9}}}, "structure": {"cell": {"a": 12.584, "b": 7.291, "c": 9.353}, "sites": [["Dy", "8g", 0.1648, 0.1673, 0.25], ["Co", "4a", 0, 0, 0], ["Co", "8e", 0.329, 0, 0], ["Ga", "4c", 0, 0.8775, 0.25], ["Ga", "8f", 0, 0.3352, 0.0587], ["Ga", "8g", 0.1063, 0.5584, 0.25], ["Ga", "16h", 0.1661, 0.1677, 0.5703]], "relaxed_in": "r²SCAN", "starting_structure": "a calculated one from the Materials Project"}, "ground_state": {"method": "r²SCAN", "program": "our DFT code", "energy_above_hull_meV_per_atom": 0, "magnetic_order_without_4f_moments": "none"}, "notes_on_the_results": {"notes": ["In 10²¹ V/m², Vzz comes out as +0.14 (asymmetry 0.65) at Dy. That isn't given as a value, since the 4f electrons are frozen as a round shell, which leaves out their own gradient.", "By Löwdin's projections, Ga1's p orbital along the axis of Vzz holds 0.67 electrons, and the two across it 0.77 each on average; Ga2's p orbital along the axis of Vzz holds 0.58 electrons, and the two across it 0.80 each on average; Ga4's p orbital along the axis of Vzz holds 0.68 electrons, and the two across it 0.80 each on average. These counts move charge from anions to cations, so they compare only between sites with like neighbours, and to about 0.03 electron. In our tests such counts followed large changes of a gradient, but not always those of about 10%.", "At Co1 and Co2, a coarser mesh of k-points may change the gradient by up to a quarter, or by 0.04 × 10²¹ V/m² where it is small."]}, "run_times": {"this_property": ["Our DFT code, r²SCAN single point with electric field gradients, 2 runs (28 atoms): 27 s (144 k-points) and 39 s (240 k-points) on 16 vCPUs (AMD EPYC).", "Our DFT code, r²SCAN single point (28 atoms, 240 k-points): 60 s on 16 vCPUs (AMD EPYC).", "Together these used 34 vCPU-minutes."]}}